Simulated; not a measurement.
{"formula": "K2Pd(CO3)2", "space_group": "C2/m", "property": "orbital make-up of the electronic states", "method": {"name": "r²SCAN, with Löwdin's projections of the states", "program": "our DFT code", "known_error": "In our tests on 61 crystals, our DFT code and VASP agreed within 0.05 eV on a centre and 1 point on a share nine times in ten, but another choice of orbitals often changes a share by 10 to 60% of itself, and typically moves a centre by 0.1 eV, or by 0.3 for an early metal's d and 0.7 for a metal's p."}, "notes": ["Our DFT code projects the states on free atoms' orbitals, made orthogonal by Löwdin's method, and our own script averages over energy, so counts and shares are approximate.", "A shell's centre is the mean energy of the middle 80% of its filled states, over all its element's atoms, and its marks are the means around their 10% and 90% points. Its count includes its share of the bonds, so a formally empty shell has one too.", "What a shell has below the lowest energy that is counted, as in the 2s bands of N, O and F, is left out, so its count can be short.", "Energies are from the valence-band top, and states are counted down to −12 eV, or −17 for K 3p. A shell may have gaps between its marks, so its centre is a mean and needn't be a level. Weight in a distant band can pull a mark far out, and the centre too.", "The shares of the highest filled and the lowest empty state are means over any states that are degenerate with them. Those within 0.3 eV can differ, since a flatter band nearby can outweigh that state.", "The rest of the states lies in shells that aren't named, such as most elements' outer s, or in no orbital, as between the atoms. Most metals' empty p shells aren't projected on, so their neighbours' counts and shares take in part of that weight.", "The remaining notes are on the crystal's structure and ground state.", "In our tests on compounds of Rh, Ir, Pd, Pt or Au with oxygen or a halogen, the gap in r²SCAN was typically 30 to 50% narrower than HSE06's, which may itself be too wide."], "structure": {"cell": {"a": 11.275, "b": 5.004, "c": 6.123, "beta": 115.99}, "sites": [["K", "4i", 0.1937, 0, 0.7035], ["Pd", "2a", 0, 0, 0], ["C", "4i", 0.5014, 0, 0.7694], ["O", "4i", 0.3782, 0, 0.173], ["O", "8j", 0.0685, 0.28, 0.2661]], "relaxed_in": "r²SCAN", "starting_structure": "a calculated one from the Alexandria database"}, "values": {"filled_shells": {"K 3p": {"electrons_per_atom": 6.0, "centre_eV": -12.12, "lower_mark_eV": -12.2, "upper_mark_eV": -12.0}, "Pd 4d": {"electrons_per_atom": 8.6, "centre_eV": -1.75, "lower_mark_eV": -5.2, "upper_mark_eV": -0.4}, "C 2p": {"electrons_per_atom": 1.4, "centre_eV": -6.8, "lower_mark_eV": -7.7, "upper_mark_eV": -5.0}, "O 2p": {"electrons_per_atom": 4.8, "centre_eV": -4.0, "lower_mark_eV": -8.0, "upper_mark_eV": -1.0}}, "shares_within_0.3_eV_of_the_valence_band_top_percent": {"O 2p": 51, "Pd 4d": 45, "the rest": 4}, "shares_within_0.3_eV_of_the_conduction_band_bottom_percent": {"Pd 4d": 57, "O 2p": 27, "C 2p": 7, "the rest": 10}, "shares_of_the_highest_filled_state_percent": {"O 2p": 52, "Pd 4d": 45, "the rest": 3}, "shares_of_the_lowest_empty_state_percent": {"Pd 4d": 59, "O 2p": 22, "C 2p": 8, "the rest": 10}}, "ground_state": {"method": "r²SCAN", "program": "our DFT code", "energy_above_hull_meV_per_atom": 3, "magnetic_order": "none"}, "notes_on_the_results": {"notes": ["The highest energy at which K 3p holds most of the states is −12.01 eV, and the next band begins 2.25 eV above that."]}, "run_times": {"this_property": ["Our DFT code, r²SCAN single point with density of states (11 atoms, 180 k-points, 1,690-point k-mesh for the density of states): 32 s on 16 vCPUs (Intel Xeon)."]}}